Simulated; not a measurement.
{"formula": "Ta2PdS6", "space_group": "C2/m", "property": "point defect", "of": {"defect": "N on S's site", "site": ["S", "4i", 0.3397, 0, 0.4592]}, "method": {"name": "r²SCAN+rVV10 supercell at one k-point, searched from several starting structures in PBEsol, corrected for its size, and set against HSE06's band edges", "program": "VASP 6.6.1, with our DFT code for the band edges and the permittivity, and pydefect 0.10.1 for the correction", "known_error": "Twenty-four acceptors' levels were 0.26 eV from measured ones on average, and mostly too deep; formation energies were 0.5 eV off for Schottky and Frenkel pairs, nearly all in halides, and a like calculation of neutral oxygen vacancies was 0.8 eV off; those tests had no host whose gap r²SCAN closes."}, "notes": ["This method can miss carriers that trap themselves on low-spin Co in its oxides, so it may miss one on Pd here, and a shallow level may in truth be deep.", "N₂ is taken as no richer than at 1000 K and 1 bar, and all else is at 0 K.", "The values leave out spin–orbit coupling."], "caution": "Some of these results are doubtful; see the notes after them.", "structure": {"cell": {"a": 11.893, "b": 3.278, "c": 9.992, "beta": 115.71}, "sites": [["Pd", "2a", 0, 0, 0], ["Ta", "4i", 0.3151, 0, 0.7059], ["S", "4i", 0.0128, 0, 0.241], ["S", "4i", 0.2172, 0, 0.1277], ["S", "4i", 0.3397, 0, 0.4592]], "relaxed_in": "r²SCAN+rVV10", "starting_structure": "a measured one from the Crystallography Open Database"}, "values": {"host_band_gap_eV": 0.3, "stable_charges": [0, -1], "transition_levels": [{"charges": "0/-1", "above_valence_band_eV": 0.01, "below_conduction_band_eV": 0.29, "kind": "shallow acceptor"}], "formation_energy_with_fermi_level_at_valence_band_top_eV": {"+1": 2.28, "0": 2.21, "-1": 2.22}, "formation_energy_with_fermi_level_in_mid_gap_eV": 2.06, "growth_for_these_energies": {"favours_the_defect": "most", "chemical_potentials_from_elements_at_0_K_eV": {"N": -1.03, "S": -0.56}, "in_equilibrium_with": ["N₂ gas at 1000 K and 1 bar", "solid Ta₂Pd₃S₈ (structure by analogy)", "solid Pd₉Ta₂₀S₅₀ from the Materials Project"]}}, "ground_state": {"method": "r²SCAN+rVV10", "program": "our DFT code", "energy_above_hull_meV_per_atom": 0, "magnetic_order": "none"}, "notes_on_the_results": {"notes": ["Charges from +1 to −1 were calculated, in a supercell of 54 atoms whose images lie 9.8 Å apart. There, at one mean-value k-point, away from Γ, VASP relaxed twelve defect structures with PBEsol, and then, with r²SCAN+rVV10, the best at each charge that the defect held. A relaxation stops, often at its first step in the second functional, once it is predicted to gain under 4 meV more in the first or 8 meV in the second, and that gain is counted. One that runs out of steps may have up to 50 meV left. The size correction (after Kumagai and Oba) uses a static permittivity of 6 to 62 by axis, from our DFT code's perturbation theory with r²SCAN. That functional gives this crystal next to no gap, so the permittivity is a rough one, from a coarse k-mesh that avoids the points of high symmetry, and with the response to a field in HSE06. Of three sites it is on the one that is lowest at a charge of −1, by 0.19 and 0.26 eV in PBEsol. Its other charges were started only there, and on another site its levels may differ.", "Aligned by the mean electrostatic potential, HSE06's valence-band top lies 0.30 eV below r²SCAN+rVV10's, and its conduction-band bottom 0.09 eV above r²SCAN+rVV10's, whose bands overlap by 0.08 eV with the supercell's settings. Since its bands meet or nearly do, r²SCAN+rVV10's edges needn't be the same states as HSE06's, so whatever rests on them is rough. Unless it is said below, a deep level stays put while those edges move, so its depth changes by that edge's shift.", "The level (0/−1) is shallow: no deeper state of its hole was found by a search that began in PBEsol, and a hydrogen-like model with a calculated band mass of 0.26 free-electron masses binds it by roughly 0.011 eV. No positive state was found to be stable in the gap (though the crossing (+1/−1) lies only 0.03 eV inside the valence band).", "At a charge of −1, it has 3 Ta at 2.05 to 2.12 Å and 1 S at 2.94 Å, where S had 3 Ta at 2.48 to 2.60 Å and 1 S at 2.98 Å, and lies 0.7 Å off the site.", "At a charge of +1 it or the atoms near it can rearrange, but the best such structure that was found misses being stable by 0.08 eV where it comes nearest: it has 1 S at 1.78 Å and 2 Ta at 2.03 Å, where S had 3 Ta at 2.48 to 2.60 Å and 1 S at 2.98 Å (of which 1 Ta is now 3.67 Å away), and lies 1.1 Å off the site.", "With so narrow a gap in r²SCAN the bands are far from parabolic, so the band mass is rough, and so is a shallow level's depth. Only the nearest neighbours are listed, so longer bonds may be left out.", "The remaining notes are on the crystal's structure and ground state.", "The ground state's bands, in r²SCAN+rVV10, touch or overlap only slightly, and that functional can close a real gap."]}, "run_times": {"this_property": ["Our DFT code, r²SCAN single point (9 atoms, 54 k-points): 6 s on 4 vCPUs (AMD EPYC).", "Our DFT code, r²SCAN single point (9 atoms, 525 k-points): 9 s on 16 vCPUs (AMD EPYC).", "Our DFT code, r²SCAN single point with band energies, 3 runs (9 atoms, 288 k-points): from 7 s (bands at 63 k-points) to 29 s (bands at 1,215 k-points) on 16 vCPUs, summing to 50 s.", "Our DFT code, r²SCAN single point with band energies (9 atoms, 288 k-points, bands at 25 k-points): 15 s on 4 vCPUs (AMD EPYC).", "Our DFT code, HSE06 single point with band energies, 3 runs (9 atoms, 108 k-points): from 2.1 min (bands at 6 k-points) to 2.4 min (bands at 11 k-points) on 16 vCPUs (AMD EPYC), summing to 6.8 min.", "Our DFT code, HSE06 single point (9 atoms, 108 k-points): 93 s on 16 vCPUs (AMD EPYC).", "Our DFT code, r²SCAN single point with band energies (9 atoms, 108 k-points, bands at 4 k-points): 9 s on 4 vCPUs (AMD EPYC).", "Our DFT code, r²SCAN DFPT permittivity and Born charges with their ground state, stopped by an error (9 atoms, 54 k-points): 68 s on 16 vCPUs (AMD EPYC).", "Our DFT code, HSE06 DFPT permittivity and Born charges with their ground state (9 atoms, 54 k-points): 29 min on 16 vCPUs (AMD EPYC).", "Our DFT code, r²SCAN DFPT Γ-point phonons with their ground state (9 atoms, 54 k-points): 3.5 min on 16 vCPUs (AMD EPYC).", "pydefect, finite-size charge corrections, 13 runs: 2 to 3 s each on 4 vCPUs, summing to 31 s.", "Its runs, timed or not, include those on the perfect crystal, and any on an element, but not those behind its hull of competing phases."]}}